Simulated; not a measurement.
{"material": "amorphous SiO₂/largely crystalline HfO₂ with an oxide layer of 50% Ba and 50% Po", "family": "dipole layers between amorphous silica and largely crystalline hafnia", "design": {"dopant": "Ba", "codopant": "Po", "share": 50}, "added_cations_1e14_per_cm2": {"Ba": 3.63, "Po": 3.63}, "method": "Learned potentials made this structure. NEP89 quenched the two films, and PET-MAD relaxed them, and then, with every mass set to 25 u, melted the middle of the stack at 5000 K, held it at 3200 K for 4.5 ps, cooled it to 1400 K in 9 ps and then to 100 K, and relaxed it. r²SCAN at 500 eV (PAW, Γ point, dipole correction) then relaxed it for up to 12 steps, towards 0.12 eV/Å. Atoms tagged 0 stayed where the potentials put them, and those tagged 2 moved as one body. The undoped stacks' and crystalline oxides' values were calculated beforehand in the DFT code, with the same PAW files. A threshold shift is the vacuum step of a blank, which is the same stack with a layer of HfO₂, less this stack's.", "check_against_measurements": "This method missed its check: for six elements, differences between mean shifts were 0.32 V off, where 0.25 was allowed and predicting no change gives 0.44. That supports a large change's direction, and not its size. The other quantities are unchecked. No measured shift was compared for Ba. No measured shift was compared for Po.", "limits": "There is no silicon channel, gate metal or fixed charge, and the layer was put at the interface by hand. The potentials have no explicit long-range electrostatics. PET-MAD's energies favour large dipoles more than r²SCAN's do, so it probably exaggerates differences between layers. The slab's free faces can set its gap. The melt's height is fixed by an assumed volume for each oxide, which the added thickness mostly repeats.", "note": "This is one small glass. Its step scatters from glass to glass by 0.6 to 1.2 V, depending on the layer, so only the mean of many is a prediction. A state's shares are as the DFT code divides it among the atoms, and another division would give other shares.", "zero_of_the_shifts": "The blank only adds HfO₂ to HfO₂, which should shift nothing, yet its vacuum step lies 0.26 ± 0.05 V from that of the stack with no layer, for an unknown cause. So the zero of these shifts is unsure by about that much, and those from the blank were mostly more negative than the measured ones.", "threshold_shift_of_all_cells_V": {"mean": -1.152, "standard_error": 0.073, "cells": 127, "mean_from_the_stack_with_no_layer": -0.888}, "r2SCAN": {"vacuum_step_hafnia_less_silica_eV": -0.682, "slab_gap_eV": 2.925, "highest_filled_state_shares": {"Si": 0.0, "O": 0.96, "Hf": 0.04, "Po": 0.0, "Ba": 0.0}, "lowest_empty_state_shares": {"Si": 0.02, "O": 0.5, "Hf": 0.02, "Po": 0.43, "Ba": 0.03}, "threshold_shift_V": -0.585, "largest_force_left_eV_per_angstrom": 0.46, "dopants": {"Ba": {"effective_coordination_number": 5.11, "oxygen_bond_angstrom": 2.69, "share_of_its_oxygens_on_Si": 0.52, "share_of_its_oxygens_on_Hf": 0.48}, "Po": {"effective_coordination_number": 3.51, "oxygen_bond_angstrom": 2.066, "share_of_its_oxygens_on_Si": 0.6, "share_of_its_oxygens_on_Hf": 0.4}}, "Si_O_Si_bridges": 41, "oxygens_on_one_Si": 15, "O_O_bonds": 0}, "structure_from_the_learned_potentials": {"cell_angstrom": [10.5, 10.5, 30.0], "elements": "Si O Si O O O O O O Si O O Si O O O Si O O O Si O O O Si O O O O O Si O Si Si Si Si Si Si O O O O O Si Si O O O Si O O Si O Si Si O O Si O Si O O O O Si O O O O O Si O O O O Hf O O O O Hf O O Hf O Hf Hf O O O O O Hf O Hf O Hf O Hf Hf Hf O Hf O Hf O Hf O Hf O O Hf O O Hf O Hf O O O O O O Hf Hf Hf Hf O O O O Hf O O O O O O O O O Hf O O O Po O O O O Ba O Po Po Po O O O O Ba O O Ba Ba", "tags": "11010110011110111000000011111010111100011100100100101001100110111001000112222112122212121111211211121212221122211211221112111221122222221111221211111111111111111111", "positions_angstrom": [[9.987, 0.496, 17.786], [6.558, 2.736, 14.64], [9.562, 9.841, 6.693], [9.198, 4.042, 12.007], [8.583, 8.67, 6.085], [8.314, 1.716, 12.883], [0.036, 1.72, 11.599], [3.155, 3.699, 8.248], [9.185, 4.072, 5.989], [3.608, 5.503, 11.715], [2.072, 0.679, 12.348], [1.43, 0.205, 9.89], [8.042, 7.695, 9.771], [2.905, 9.26, 7.981], [1.186, 8.106, 9.948], [5.702, 3.182, 10.132], [2.25, 9.327, 9.561], [1.441, 1.63, 7.684], [7.373, 2.01, 6.168], [2.531, 6.176, 7.698], [7.741, 3.559, 6.619], [5.068, 5.57, 7.978], [2.299, 7.861, 5.758], [6.284, 1.317, 8.44], [1.681, 1.523, 10.888], [1.306, 2.904, 9.974], [9.27, 6.582, 9.569], [3.392, 1.871, 10.72], [6.602, 0.184, 14.076], [8.574, 0.166, 7.71], [6.841, 9.085, 14.124], [7.752, 3.458, 8.275], [2.881, 9.743, 12.33], [6.952, 2.528, 9.33], [4.655, 2.681, 11.278], [6.781, 1.688, 13.461], [7.122, 0.737, 7.183], [2.515, 6.272, 6.081], [0.587, 4.054, 7.704], [4.175, 9.828, 13.329], [5.562, 1.834, 12.362], [4.095, 3.984, 12.098], [2.121, 0.061, 5.78], [1.067, 1.28, 6.115], [6.394, 6.872, 12.077], [4.037, 5.784, 5.604], [10.129, 0.573, 5.781], [9.858, 6.542, 12.355], [3.575, 5.255, 8.533], [0.416, 9.106, 7.205], [4.814, 6.475, 12.302], [7.108, 8.424, 6.784], [9.606, 9.528, 18.424], [5.492, 5.781, 6.418], [1.964, 9.177, 6.655], [8.566, 8.95, 10.55], [3.329, 9.287, 10.806], [1.657, 3.068, 8.42], [7.347, 8.009, 8.344], [9.104, 2.453, 11.635], [6.826, 6.868, 10.546], [6.373, 9.893, 6.625], [3.5, 5.642, 10.086], [2.154, 5.866, 12.264], [8.893, 5.334, 12.969], [0.985, 2.749, 5.406], [1.237, 5.369, 5.533], [8.133, 2.153, 10.383], [6.233, 7.219, 6.152], [6.572, 4.59, 6.092], [0.334, 4.105, 6.103], [6.63, 8.35, 12.699], [0.648, 6.835, 20.949], [2.355, 8.198, 22.774], [0.592, 3.264, 24.589], [4.104, 7.084, 23.06], [5.85, 5.677, 22.575], [0.966, 1.005, 18.182], [4.049, 1.631, 20.844], [7.608, 0.457, 24.525], [5.847, 0.115, 20.371], [4.1, 3.268, 24.587], [0.598, 0.455, 24.531], [4.098, 1.833, 23.062], [9.328, 6.903, 19.106], [0.604, 7.081, 23.067], [9.33, 5.439, 20.516], [7.596, 3.267, 24.585], [0.532, 1.599, 20.848], [0.536, 4.275, 20.798], [9.426, 0.811, 16.313], [9.3, 3.972, 19.116], [9.346, 4.417, 24.162], [0.49, 7.715, 16.892], [5.919, 5.59, 20.45], [2.342, 0.42, 22.577], [9.401, 0.139, 20.542], [4.042, 6.248, 20.834], [7.495, 2.906, 19.342], [2.346, 4.416, 24.162], [2.577, 10.487, 20.371], [5.848, 2.948, 22.767], [0.607, 7.96, 19.108], [4.096, 5.708, 24.528], [0.594, 1.83, 23.06], [4.11, 8.516, 24.589], [7.553, 7.974, 18.989], [3.523, 9.804, 16.015], [5.849, 4.418, 24.156], [7.604, 8.517, 24.586], [5.854, 8.2, 22.765], [4.038, 9.03, 17.861], [7.69, 9.532, 20.41], [9.347, 5.677, 22.581], [2.19, 5.402, 20.468], [6.042, 1.496, 18.885], [9.357, 9.669, 24.158], [9.358, 8.198, 22.773], [5.585, 3.97, 19.244], [8.428, 8.926, 14.518], [2.431, 8.846, 18.977], [0.609, 8.513, 24.594], [4.208, 9.508, 20.792], [4.193, 2.502, 18.741], [0.482, 2.86, 19.224], [7.599, 1.833, 23.056], [5.857, 9.666, 24.157], [7.533, 6.908, 20.899], [5.885, 9.24, 18.634], [5.851, 0.424, 22.575], [7.595, 5.709, 24.534], [7.604, 7.084, 23.061], [4.101, 0.457, 24.53], [2.345, 2.945, 22.777], [9.352, 0.423, 22.57], [2.34, 5.672, 22.579], [0.592, 9.511, 20.568], [9.207, 5.072, 14.556], [7.559, 4.352, 20.794], [3.603, 0.542, 18.547], [0.598, 5.706, 24.539], [2.355, 9.666, 24.162], [7.634, 1.571, 20.948], [9.346, 2.951, 22.768], [4.033, 3.247, 16.895], [0.53, 6.252, 10.59], [1.926, 8.716, 13.147], [9.136, 1.449, 18.888], [7.657, 3.327, 17.212], [3.878, 7.287, 16.76], [6.032, 5.28, 16.49], [1.728, 6.263, 18.772], [9.044, 2.881, 15.827], [3.718, 8.239, 14.713], [9.435, 7.379, 15.643], [5.815, 8.349, 15.153], [7.913, 7.376, 16.907], [0.18, 3.409, 16.954], [7.322, 5.797, 12.913], [3.988, 1.624, 14.94], [2.445, 3.626, 19.213], [6.194, 6.561, 18.735], [9.962, 9.657, 12.316], [2.109, 5.15, 16.665]]}, "structure_after_r2SCAN": {"cell_angstrom": [10.5, 10.5, 30.0], "elements": "Si O Si O O O O O O Si O O Si O O O Si O O O Si O O O Si O O O O O Si O Si Si Si Si Si Si O O O O O Si Si O O O Si O O Si O Si Si O O Si O Si O O O O Si O O O O O Si O O O O Hf O O O O Hf O O Hf O Hf Hf O O O O O Hf O Hf O Hf O Hf Hf Hf O Hf O Hf O Hf O Hf O O Hf O O Hf O Hf O O O O O O Hf Hf Hf Hf O O O O Hf O O O O O O O O O Hf O O O Po O O O O Ba O Po Po Po O O O O Ba O O Ba Ba", "tags": "11010110011110111000000011111010111100011100100100101001100110111001000112222112122212121111211211121212221122211211221112111221122222221111221211111111111111111111", "positions_angstrom": [[9.018, 0.201, 17.74], [6.235, 2.484, 14.472], [9.562, 9.841, 6.693], [9.258, 3.964, 11.864], [8.583, 8.67, 6.085], [8.189, 1.705, 12.829], [-0.041, 1.577, 11.543], [3.155, 3.699, 8.248], [9.185, 4.072, 5.989], [3.636, 5.364, 11.696], [2.119, 0.758, 12.293], [1.344, 0.136, 9.851], [8.132, 7.579, 9.705], [2.905, 9.26, 7.981], [1.232, 8.021, 9.862], [5.654, 3.2, 10.073], [2.226, 9.3, 9.525], [1.441, 1.63, 7.684], [7.373, 2.01, 6.168], [2.531, 6.176, 7.698], [7.741, 3.559, 6.619], [5.068, 5.57, 7.978], [2.299, 7.861, 5.758], [6.284, 1.317, 8.44], [1.612, 1.465, 10.816], [1.238, 2.898, 9.971], [9.381, 6.516, 9.386], [3.334, 1.78, 10.471], [6.565, -0.013, 13.863], [8.574, 0.166, 7.71], [6.546, 8.887, 14.017], [7.752, 3.458, 8.275], [2.803, 9.751, 12.238], [6.923, 2.535, 9.311], [4.568, 2.556, 11.118], [6.61, 1.5, 13.27], [7.122, 0.737, 7.183], [2.515, 6.272, 6.081], [0.587, 4.054, 7.704], [4.043, 9.718, 13.276], [5.474, 1.614, 12.116], [3.979, 3.794, 12.02], [2.121, 0.061, 5.78], [1.067, 1.28, 6.115], [6.493, 6.668, 11.994], [4.037, 5.784, 5.604], [10.129, 0.573, 5.781], [9.952, 6.479, 12.192], [3.575, 5.255, 8.533], [0.416, 9.106, 7.205], [4.953, 6.186, 12.225], [7.108, 8.424, 6.784], [8.592, 9.228, 18.28], [5.492, 5.781, 6.418], [1.964, 9.177, 6.655], [8.661, 8.79, 10.556], [3.314, 9.301, 10.742], [1.657, 3.068, 8.42], [7.347, 8.009, 8.344], [9.063, 2.37, 11.588], [6.984, 6.654, 10.48], [6.373, 9.893, 6.625], [3.486, 5.598, 10.082], [2.238, 5.837, 12.28], [9.087, 5.237, 12.874], [0.985, 2.749, 5.406], [1.237, 5.369, 5.533], [8.079, 2.098, 10.346], [6.233, 7.219, 6.152], [6.572, 4.59, 6.092], [0.334, 4.105, 6.103], [6.564, 8.183, 12.571], [-0.408, 6.516, 20.822], [1.277, 7.855, 22.672], [-0.486, 2.921, 24.487], [3.026, 6.741, 22.959], [4.771, 5.335, 22.473], [-0.02, 0.658, 18.26], [2.996, 1.295, 20.692], [6.53, 0.114, 24.424], [4.726, -0.156, 20.263], [3.022, 2.925, 24.486], [-0.48, 0.112, 24.43], [3.019, 1.49, 22.961], [8.248, 6.608, 19.017], [-0.474, 6.738, 22.966], [8.271, 5.142, 20.428], [6.517, 2.924, 24.483], [-0.508, 1.264, 20.776], [-0.503, 3.982, 20.717], [8.579, 0.634, 16.236], [8.256, 3.68, 19.048], [8.268, 4.074, 24.06], [-0.606, 7.301, 16.73], [4.847, 5.262, 20.391], [1.264, 0.078, 22.475], [8.332, -0.175, 20.449], [2.975, 5.939, 20.771], [6.466, 2.602, 19.259], [1.268, 4.073, 24.06], [1.391, 10.233, 20.159], [4.769, 2.606, 22.665], [-0.445, 7.623, 18.988], [3.018, 5.365, 24.427], [-0.484, 1.488, 22.958], [3.032, 8.173, 24.487], [6.444, 7.694, 18.974], [2.985, 9.626, 15.806], [4.771, 4.075, 24.054], [6.525, 8.174, 24.485], [4.776, 7.858, 22.664], [3.028, 8.844, 17.754], [6.622, 9.248, 20.346], [8.269, 5.334, 22.48], [1.154, 5.111, 20.358], [4.998, 1.229, 18.774], [8.279, 9.326, 24.056], [8.279, 7.856, 22.672], [4.561, 3.705, 19.091], [8.049, 8.558, 14.665], [1.269, 8.656, 18.663], [-0.47, 8.171, 24.493], [3.06, 9.205, 20.468], [3.152, 2.232, 18.596], [-0.521, 2.607, 19.183], [6.521, 1.49, 22.954], [4.778, 9.323, 24.056], [6.47, 6.572, 20.821], [4.864, 9.03, 18.522], [4.773, 0.081, 22.473], [6.517, 5.366, 24.432], [6.525, 6.741, 22.96], [3.022, 0.114, 24.429], [1.267, 2.602, 22.675], [8.274, 0.081, 22.469], [1.262, 5.33, 22.477], [-0.481, 9.174, 20.458], [9.511, 4.923, 14.384], [6.498, 4.038, 20.699], [2.575, 0.308, 18.309], [-0.48, 5.363, 24.437], [1.277, 9.324, 24.061], [6.585, 1.27, 20.839], [8.268, 2.608, 22.667], [3.109, 3.004, 16.739], [0.59, 6.219, 10.458], [1.731, 8.753, 12.94], [8.109, 1.154, 18.779], [6.692, 3.039, 17.114], [3.055, 7.113, 16.516], [4.911, 5.042, 16.675], [0.74, 5.977, 18.634], [8.233, 2.676, 15.878], [3.35, 8.092, 14.558], [8.258, 6.837, 15.765], [5.43, 8.215, 14.966], [6.735, 7.14, 16.998], [-0.657, 3.151, 17.077], [7.5, 5.721, 12.906], [3.698, 1.456, 14.798], [1.465, 3.318, 19.195], [4.989, 6.365, 18.755], [9.762, 9.524, 12.515], [1.059, 4.983, 16.375]]}, "run_times": ["melt and quench of 2 cells with the learned potential PET-MAD, 64 runs (164 atoms): 2,503 to 6,316 s each on 4 vCPUs (AMD EPYC, Intel Xeon).", "r²SCAN relaxation, 127 runs (164 atoms): 469 to 2,619 s each on 16 vCPUs (AMD EPYC, Intel Xeon).", "HSE06 single point, 4 runs (164 atoms): 750 to 1,124 s each on 16 vCPUs (AMD EPYC, Intel Xeon)."]}